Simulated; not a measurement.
{"formula": "Ta2NbZn", "space_group": "P4/mmm", "property": "electric field gradients and quadrupole couplings", "method": {"name": "r²SCAN", "program": "dft", "known_error": "In our tests on 74 crystals, 83 quadrupole couplings of various elements lay typically 10% from the measured ones, and within 25% four times in five, though small ones can be far off."}, "notes": ["The gradients are for atoms at rest. Vzz is the tensor's principal value of largest size. A coupling is the size of eQVzz/h, for the isotope's tabulated quadrupole moment Q (Stone, IAEA, INDC(NDS)-0833, 2021).", "Spin–orbit coupling is left out, which can move the gradients at and beside Ta. In our tests it moved some heavy elements' by next to nothing, and Bi's in Bi₂Se₃ by over half."], "caution": "Some of these results are doubtful; see the notes after them.", "values": {"sites": {"Ta": {"Vzz_1e21_V_per_m2": 4.08, "asymmetry": 0.0, "isotope": "181Ta", "quadrupole_coupling_size_MHz": 313, "highest_NQR_line_MHz": 67.0}, "Nb": {"Vzz_1e21_V_per_m2": 5.07, "asymmetry": 0.0, "Vzz_axis": "along c (towards a neighbouring Zn)", "isotope": "93Nb", "quadrupole_coupling_size_MHz": 39.2, "highest_NQR_line_MHz": 6.54}, "Zn": {"Vzz_1e21_V_per_m2": -2.69, "asymmetry": 0.0, "isotope": "67Zn", "quadrupole_coupling_size_MHz": 7.95, "highest_NQR_line_MHz": 2.38}}}, "structure": {"cell": {"a": 3.353, "c": 6.038}, "sites": [["Ta", "2g", 0, 0, 0.2523], ["Nb", "1c", 0.5, 0.5, 0], ["Zn", "1d", 0.5, 0.5, 0.5]], "relaxed_in": "r²SCAN", "starting_structure": "a calculated one from the Alexandria database"}, "ground_state": {"method": "r²SCAN", "program": "dft", "energy_above_hull_meV_per_atom": 92, "magnetic_order": "none"}, "notes_on_the_results": {"notes": ["By Löwdin's projections, Nb's d orbitals hold 4.55 electrons, and dxy + dx²−y² − (dxz + dyz)/2 − dz² is +0.01, with z along the axis of Vzz. These counts move charge from anions to cations, so they compare only between sites with like neighbours, and to about 0.03 electron. A positive imbalance makes Vzz more positive, but uneven p orbitals, which aren't counted, often outweigh it.", "At Ta and Zn, a coarser mesh of k-points may change the gradient by up to a quarter, or by 0.04 × 10²¹ V/m² where it is small."]}, "run_times": {"this_property": ["r²SCAN single point with electric field gradients (4 atoms, 14,976 k-points): 22 s on 16 vCPUs (Intel Xeon).", "r²SCAN single point with electric field gradients (4 atoms, 5,780 k-points): 41 s on 4 vCPUs (Intel Xeon).", "r²SCAN single point (4 atoms, 3,150 k-points): 34 s on 4 vCPUs (Intel Xeon).", "Together these used 11 vCPU-minutes."]}}